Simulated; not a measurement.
{"formula": "KPbPuCl6", "space_group": "P4_2nm", "property": "Bader charges", "method": {"name": "r²SCAN+U (U = 1 eV on Pu), with Bader's analysis of the density", "program": "our DFT code", "known_error": "In our tests on over 100 crystals, our DFT code's and VASP's mean charges of an element differed by 0.01 e in the median, and by about 0.3 e at most, in perchlorates, where our DFT code's match a calculation with all the electrons."}, "notes": ["A Bader charge is not an oxidation state: in a salt it's usually smaller, and in an alloy it also counts how the atoms share the space.", "Our own script averages the atoms' charges, and gives any maximum of the density on a bond between two like atoms of a non-metal or metalloid to those atoms.", "The values leave out spin–orbit coupling.", "The remaining notes are on the crystal's structure and ground state.", "With spin–orbit coupling a gap in r²SCAN+U is usually too narrow, so it needn't be nearer the real one than the gap without.", "r²SCAN+U can choose the wrong magnetic order, or give one to a crystal that really has none."], "caution": "The crystal's structure or ground state is in some doubt; see the notes after the results.", "values": {"mean_charges_e": {"K": 0.87, "Pb": 1.38, "Pu": 2.09, "Cl": -0.72}, "mean_basin_volumes_Å3": {"K": 21.2, "Pb": 25.0, "Pu": 20.9, "Cl": 36.6}}, "structure": {"cell": {"a": 6.753, "c": 13.352}, "sites": [["K", "2a", 0, 0, 0], ["Pb", "2a", 0, 0, 0.3321], ["Pu", "2a", 0, 0, 0.6658], ["Cl", "4c", 0.1813, 0.1813, 0.5055], ["Cl", "4c", 0.1971, 0.1971, 0.8156], ["Cl", "4c", 0.2139, 0.2139, 0.1747]], "relaxed_in": "r²SCAN+U (U = 1 eV on Pu)", "starting_structure": "a calculated one from the Alexandria database"}, "ground_state": {"method": "r²SCAN+U", "program": "our DFT code", "energy_above_hull_meV_per_atom": 48, "magnetic_order": "ferromagnetic", "kind_of_order_is_decided_in_this_method": false}, "notes_on_the_results": {"notes": ["The basins leave out 6% of the cell, where the density is under 0.001 electrons per bohr³.", "The remaining notes are on the crystal's structure and ground state.", "The ground state's moments on plutonium are the spins alone, without the orbital moments that spin–orbit coupling brings. The real moments on plutonium, and their order, may be quite different, or they may vanish.", "The magnetic order is undecided, since the lowest states are too close to rank with confidence."]}, "run_times": {"this_property": ["Our DFT code, r²SCAN+U single point with Bader charges (18 atoms, 64 k-points, spin-polarised): 93 s on 16 vCPUs (Intel Xeon)."]}}